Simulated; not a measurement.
{"formula": "Ca2YCu9", "space_group": "R-3m", "property": "electric field gradients and quadrupole couplings", "method": {"name": "r²SCAN", "program": "dft", "known_error": "In our tests on 74 crystals, 83 quadrupole couplings of various elements lay typically 10% from the measured ones, and within 25% four times in five, though small ones can be far off."}, "notes": ["The gradients are for atoms at rest. Vzz is the tensor's principal value of largest size. A coupling is the size of eQVzz/h, for the isotope's tabulated quadrupole moment Q (Stone, IAEA, INDC(NDS)-0833, 2021). A site's number counts its element's sites in the structure's order."], "caution": "Some of these results are doubtful; see the notes after them.", "values": {"sites": {"Ca": {"Vzz_1e21_V_per_m2": -0.69, "asymmetry": 0.0, "isotope": "43Ca", "quadrupole_coupling_size_MHz": 0.68, "highest_NQR_line_MHz": 0.146}, "Y": {"Vzz_1e21_V_per_m2": 7.53, "asymmetry": 0.0}, "Cu1": {"Vzz_1e21_V_per_m2": -6.19, "asymmetry": 0.0, "Vzz_axis": "along c", "isotope": "63Cu", "quadrupole_coupling_size_MHz": 32.9, "highest_NQR_line_MHz": 16.5}, "Cu2": {"Vzz_1e21_V_per_m2": -3.24, "asymmetry": 0.0, "Vzz_axis": "along c", "isotope": "63Cu", "quadrupole_coupling_size_MHz": 17.2, "highest_NQR_line_MHz": 8.62}, "Cu3": {"Vzz_1e21_V_per_m2": 3.92, "asymmetry": 0.99, "isotope": "63Cu", "quadrupole_coupling_size_MHz": 20.9, "highest_NQR_line_MHz": 12.0}}}, "structure": {"cell": {"a": 5.093, "c": 25.12}, "sites": [["Ca", "6c", 0, 0, 0.1419], ["Y", "3a", 0, 0, 0], ["Cu", "3b", 0, 0, 0.5], ["Cu", "6c", 0, 0, 0.3317], ["Cu", "18h", 0.1647, 0.8353, 0.4136]], "relaxed_in": "r²SCAN", "starting_structure": "a calculated one from the Alexandria database"}, "ground_state": {"method": "r²SCAN", "program": "dft", "energy_above_hull_meV_per_atom": 19, "magnetic_order": "none"}, "notes_on_the_results": {"notes": ["By Löwdin's projections, Cu1's d orbitals hold 9.76 electrons, and dxy + dx²−y² − (dxz + dyz)/2 − dz² is 0.00, with z along the axis of Vzz; Cu2's d orbitals hold 9.75 electrons, and dxy + dx²−y² − (dxz + dyz)/2 − dz² is 0.00, with z along the axis of Vzz; Cu3's d orbitals hold 9.76 electrons, and dxy + dx²−y² − (dxz + dyz)/2 − dz² is 0.00, with z along the axis of Vzz. These counts move charge from anions to cations, so they compare only between sites with like neighbours, and to about 0.03 electron. A positive imbalance makes Vzz more positive, but uneven p orbitals, which aren't counted, often outweigh it.", "At Ca and Y, a coarser mesh of k-points may change the gradient by up to a quarter, or by 0.04 × 10²¹ V/m² where it is small.", "Where the asymmetry is near 1, Vzz's sign and axis say little."]}, "run_times": {"this_property": ["r²SCAN single point with electric field gradients (12 atoms, 1,323 k-points): 26 s on 16 vCPUs (Intel Xeon).", "r²SCAN single point with electric field gradients (12 atoms, 500 k-points): 47 s on 4 vCPUs (Intel Xeon).", "r²SCAN single point (12 atoms, 500 k-points): 74 s on 4 vCPUs (Intel Xeon).", "Together these used 15 vCPU-minutes."]}}